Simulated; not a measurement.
{"material": "amorphous SiO₂/largely crystalline HfO₂ with an oxide layer of Pr, at 3.6×10¹⁴ cations/cm²", "family": "thinner and thicker dipole layers between amorphous silica and largely crystalline hafnia", "design": {"dopant": "Pr", "codopant": null, "share": 50, "cations": 4}, "added_cations_1e14_per_cm2": {"Pr": 3.63}, "method": "Learned potentials made this structure. NEP89 quenched the two films, and PET-MAD relaxed them, and then, with every mass set to 25 u, melted the middle of the stack at 5000 K, held it at 3200 K for 4.5 ps, cooled it to 1400 K in 9 ps and then to 100 K, and relaxed it. r²SCAN in our DFT code at 500 eV (PAW, Γ point, dipole correction) then relaxed it for up to 12 steps, towards 0.12 eV/Å. Atoms tagged 0 stayed where the potentials put them, and those tagged 2 moved as one body. The undoped stacks' and crystalline oxides' values were calculated beforehand in our DFT code, with the same PAW files. A threshold shift is the vacuum step of a blank, which is the same stack with a layer of HfO₂, less this stack's. The learned potential is poor for open 4f shells, so it melted La in place of Pr, and only the DFT relaxation tells the two apart. There Pr is trivalent, with its 4f electrons held in the core, so their levels are left out of the gap. The blank's layer has as many cations as this one. What HSE06 adds to the blank is taken from a blank with eight. No cell was tested for whether bonds still join the silica to the hafnia.", "check_against_measurements": "At this dose the method failed its check. With La, Al and Y, mean shifts from the blank were 0.165 V off, where predicting no shift gives 0.166, though the three came out in the measured order. From the stack with no layer, which wasn't the check's zero, they were 0.05 V off. The measured values were interpolated or scaled from other doses, and the other elements and quantities are unchecked at this one. No measured shift was compared for Pr.", "limits": "There is no silicon channel, gate metal or fixed charge, and the layer was put at the interface by hand. The potentials have no explicit long-range electrostatics. PET-MAD's energies favour large dipoles more than r²SCAN's do, so it probably exaggerates differences between layers. The slab's free faces can set its gap. The melt's height is fixed by an assumed volume for each oxide, which the added thickness mostly repeats.", "note": "This is one small glass. Its step scatters from glass to glass by 0.6 to 1.2 V, depending on the layer, so only the mean of many is a prediction. A state's shares are as our DFT code divides it among the atoms, and another division would give other shares.", "caution": "Some of these results are doubtful; see the notes after them.", "zero_of_the_shifts": "The blank only adds HfO₂ to HfO₂, which should shift nothing, yet its vacuum step lies 0.21 ± 0.05 V from that of the stack with no layer, for an unknown cause. So the zero of these shifts is unsure by about that much, and those from the blank were mostly more negative than the measured ones.", "threshold_shift_of_all_cells_V": {"mean": -0.309, "standard_error": 0.072, "cells": 127, "mean_from_the_stack_with_no_layer": -0.095}, "r2SCAN": {"vacuum_step_hafnia_less_silica_eV": -1.263, "slab_gap_eV": 4.263, "highest_filled_state_shares": {"Si": 0.0, "O": 0.95, "Hf": 0.04, "Pr": 0.01}, "lowest_empty_state_shares": {"Si": 0.0, "O": 0.42, "Hf": 0.55, "Pr": 0.03}, "threshold_shift_V": -0.562, "largest_force_left_eV_per_angstrom": 0.103, "dopants": {"Pr": {"effective_coordination_number": 4.85, "oxygen_bond_angstrom": 2.378, "share_of_its_oxygens_on_Si": 0.33, "share_of_its_oxygens_on_Hf": 0.73}}, "Si_O_Si_bridges": 45, "oxygens_on_one_Si": 6, "O_O_bonds": 0}, "structure_from_the_learned_potentials": {"cell_angstrom": [10.5, 10.5, 28.0], "elements": "Si O Si O O O O O O Si O O Si O O O Si O O O Si O O O Si O O O O O Si O Si Si Si Si Si Si O O O O O Si Si O O O Si O O Si O Si Si O O Si O Si O O O O Si O O O O O Si O O Hf O O O O O O O O Hf Hf O Hf O O Hf O O O O O O O O O Hf Hf Hf Hf Hf Hf Hf O Hf O O O O O Hf Hf Hf Hf O O O Hf O O O Hf O O O Hf O O O O O Hf Hf O O O O Hf O Hf O O O Pr O Pr O Pr Pr O O O", "tags": "0010100110000100011111110000010100001110001101101101011001100100011011102112212211121121212121122212121112211112112122112222112222121221121212211111111111", "positions_angstrom": [[4.132, 8.754, 5.88], [2.688, 8.373, 5.178], [7.444, 10.208, 12.633], [7.721, 10.191, 6.241], [7.736, 10.467, 14.197], [3.812, 10.216, 6.487], [1.936, 1.716, 5.998], [4.008, 3.162, 10.026], [6.055, 2.839, 14.746], [5.612, 3.394, 6.591], [0.353, 2.418, 8.088], [10.269, 0.332, 6.594], [8.254, 7.881, 8.415], [9.132, 2.842, 10.274], [8.756, 3.938, 7.85], [3.432, 5.638, 8.298], [9.342, 2.672, 8.681], [1.68, 2.296, 10.529], [1.945, 6.955, 12.165], [6.534, 2.448, 10.496], [3.388, 7.625, 11.586], [5.839, 4.989, 10.361], [7.839, 3.11, 12.666], [1.259, 6.293, 9.743], [0.407, 1.832, 6.549], [3.043, 1.366, 8.267], [9.001, 9.326, 8.398], [4.945, 4.82, 6.168], [0.233, 7.231, 5.499], [8.074, 8.764, 12.225], [9.237, 6.753, 5.938], [3.358, 7.759, 9.971], [8.638, 3.799, 6.223], [2.546, 6.866, 8.923], [3.883, 5.871, 6.743], [1.753, 7.31, 6.025], [0.756, 6.126, 11.26], [4.279, 0.027, 12.114], [5.877, 10.273, 12.192], [9.83, 2.774, 5.722], [2.514, 5.866, 5.848], [5.71, 3.415, 8.196], [0.46, 2.282, 12.907], [1.359, 3.149, 11.918], [7.04, 8.724, 6.022], [7.862, 4.889, 14.489], [8.255, 0.775, 11.694], [8.46, 1.379, 8.203], [5.543, 3.508, 9.774], [2.749, 3.601, 12.621], [4.424, 7.41, 6.768], [8.333, 7.374, 11.477], [5.634, 8.903, 5.217], [5.827, 5.663, 11.826], [7.953, 2.306, 11.274], [9.16, 6.843, 7.561], [8.917, 5.226, 5.51], [3.08, 1.857, 9.842], [7.971, 7.42, 9.904], [3.354, 1.25, 6.699], [6.888, 8.104, 7.543], [9.878, 6.896, 11.62], [7.098, 3.296, 5.926], [4.581, 2.198, 6.187], [8.854, 0.055, 7.353], [0.604, 4.582, 11.589], [5.632, 4.563, 13.0], [1.863, 7.658, 7.645], [7.261, 6.344, 12.102], [4.613, 6.697, 12.007], [6.895, 3.84, 13.782], [8.114, 7.74, 5.275], [9.199, 1.512, 22.768], [8.726, 6.793, 18.629], [8.001, 4.958, 19.237], [6.39, 1.509, 22.818], [9.2, 5.014, 22.766], [7.923, 8.565, 19.234], [1.46, 3.26, 21.006], [3.955, 8.51, 22.769], [5.325, 1.568, 18.276], [0.642, 3.091, 18.293], [1.484, 8.612, 17.677], [10.494, 10.258, 22.395], [3.533, 9.094, 12.142], [4.188, 3.285, 18.69], [3.95, 1.516, 22.764], [3.026, 3.321, 17.032], [7.827, 1.511, 21.295], [2.924, 10.224, 17.274], [3.991, 6.76, 20.809], [3.791, 0.753, 13.487], [9.206, 8.512, 22.769], [2.439, 6.718, 17.336], [0.714, 10.352, 18.551], [3.947, 5.014, 22.77], [6.389, 5.01, 22.819], [3.985, 3.267, 20.809], [9.308, 5.327, 15.765], [5.244, 6.761, 22.395], [3.301, 10.103, 15.205], [2.579, 5.012, 21.293], [9.159, 3.387, 18.593], [1.197, 7.944, 14.169], [4.04, 6.697, 18.682], [6.71, 3.261, 21.005], [10.497, 6.761, 22.39], [9.952, 1.079, 16.811], [5.155, 10.318, 15.9], [8.284, 1.54, 19.033], [2.874, 1.51, 19.142], [9.236, 3.26, 20.811], [1.527, 4.788, 17.411], [1.396, 1.403, 17.43], [7.827, 5.011, 21.295], [4.317, 10.295, 18.678], [9.239, 10.259, 20.811], [1.14, 5.011, 22.816], [0.557, 9.44, 13.211], [9.178, 10.181, 18.524], [1.14, 1.51, 22.822], [6.396, 8.512, 22.82], [6.713, 10.26, 21.003], [5.24, 3.261, 22.393], [3.217, 8.233, 14.628], [2.018, 1.311, 15.438], [6.715, 6.762, 21.008], [5.247, 10.259, 22.393], [1.463, 10.261, 21.007], [3.99, 10.258, 20.812], [10.144, 5.433, 17.868], [9.24, 6.762, 20.809], [2.735, 4.933, 19.212], [2.582, 8.512, 21.295], [2.576, 1.511, 21.296], [7.818, 9.941, 17.027], [5.09, 5.053, 18.253], [1.466, 6.763, 21.001], [8.005, 6.676, 16.776], [10.49, 3.26, 22.395], [8.429, 3.526, 16.782], [7.832, 8.511, 21.296], [1.147, 8.509, 22.818], [2.846, 8.528, 19.232], [0.724, 4.463, 15.657], [3.521, 2.997, 14.506], [10.148, 8.16, 18.139], [6.571, 8.459, 16.057], [10.206, 6.833, 14.803], [7.064, 1.549, 16.446], [10.272, 0.705, 14.312], [1.16, 9.211, 15.785], [5.126, 8.377, 18.076], [3.812, 0.708, 10.735]]}, "structure_after_r2SCAN": {"cell_angstrom": [10.5, 10.5, 28.0], "elements": "Si O Si O O O O O O Si O O Si O O O Si O O O Si O O O Si O O O O O Si O Si Si Si Si Si Si O O O O O Si Si O O O Si O O Si O Si Si O O Si O Si O O O O Si O O O O O Si O O Hf O O O O O O O O Hf Hf O Hf O O Hf O O O O O O O O O Hf Hf Hf Hf Hf Hf Hf O Hf O O O O O Hf Hf Hf Hf O O O Hf O O O Hf O O O Hf O O O O O Hf Hf O O O O Hf O Hf O O O Pr O Pr O Pr Pr O O O", "tags": "0010100110000100011111110000010100001110001101101101011001100100011011102112212211121121212121122212121112211112112122112222112222121221121212211111111111", "positions_angstrom": [[4.132, 8.754, 5.88], [2.688, 8.373, 5.178], [7.634, 10.154, 12.563], [7.721, 10.191, 6.241], [8.036, 10.603, 14.069], [3.812, 10.216, 6.487], [1.936, 1.716, 5.998], [4.042, 3.098, 10.058], [6.172, 2.661, 14.776], [5.612, 3.394, 6.591], [0.353, 2.418, 8.088], [10.269, 0.332, 6.594], [8.254, 7.881, 8.415], [9.149, 2.854, 10.267], [8.756, 3.938, 7.85], [3.432, 5.638, 8.298], [9.342, 2.672, 8.681], [1.743, 2.131, 10.579], [2.067, 6.806, 12.133], [6.562, 2.304, 10.408], [3.486, 7.522, 11.567], [5.948, 4.86, 10.424], [7.806, 2.911, 12.609], [1.282, 6.241, 9.728], [0.407, 1.832, 6.549], [3.043, 1.366, 8.267], [9.001, 9.326, 8.398], [4.945, 4.82, 6.168], [0.233, 7.231, 5.499], [8.244, 8.667, 12.299], [9.237, 6.753, 5.938], [3.399, 7.723, 9.963], [8.638, 3.799, 6.223], [2.546, 6.866, 8.923], [3.883, 5.871, 6.743], [1.753, 7.31, 6.025], [0.837, 5.999, 11.248], [4.453, -0.094, 12.064], [6.047, 10.127, 12.175], [9.83, 2.774, 5.722], [2.514, 5.866, 5.848], [5.71, 3.415, 8.196], [0.461, 2.139, 12.905], [1.42, 2.999, 11.966], [7.04, 8.724, 6.022], [8.077, 4.622, 14.471], [8.337, 0.636, 11.466], [8.46, 1.379, 8.203], [5.578, 3.423, 9.778], [2.81, 3.404, 12.671], [4.424, 7.41, 6.768], [8.434, 7.298, 11.482], [5.634, 8.903, 5.217], [5.938, 5.562, 11.873], [7.979, 2.185, 11.19], [9.16, 6.843, 7.561], [8.917, 5.226, 5.51], [3.144, 1.77, 9.865], [8.022, 7.422, 9.921], [3.354, 1.25, 6.699], [6.888, 8.104, 7.543], [9.956, 6.76, 11.605], [7.098, 3.296, 5.926], [4.581, 2.198, 6.187], [8.854, 0.055, 7.353], [0.727, 4.456, 11.586], [5.754, 4.511, 13.101], [1.863, 7.658, 7.645], [7.365, 6.27, 12.123], [4.721, 6.602, 11.972], [6.998, 3.661, 13.799], [8.114, 7.74, 5.275], [9.558, 1.122, 22.711], [9.068, 6.404, 18.591], [8.345, 4.556, 19.182], [6.749, 1.12, 22.762], [9.559, 4.625, 22.709], [8.244, 8.184, 19.16], [1.819, 2.871, 20.95], [4.314, 8.121, 22.712], [5.632, 1.199, 18.148], [0.951, 2.722, 18.273], [1.804, 8.254, 17.622], [10.853, 9.869, 22.338], [3.669, 8.99, 12.134], [4.526, 2.926, 18.623], [4.309, 1.127, 22.707], [3.321, 2.944, 17.005], [8.186, 1.122, 21.239], [3.256, 9.861, 17.187], [4.35, 6.37, 20.753], [4.013, 0.597, 13.469], [9.565, 8.123, 22.712], [2.748, 6.346, 17.287], [1.034, 9.983, 18.5], [4.306, 4.625, 22.713], [6.748, 4.62, 22.763], [4.344, 2.878, 20.753], [9.596, 4.945, 15.711], [5.603, 6.372, 22.338], [3.606, 9.797, 15.114], [2.938, 4.623, 21.237], [9.454, 2.965, 18.507], [1.384, 7.684, 14.151], [4.334, 6.312, 18.635], [7.069, 2.872, 20.949], [10.856, 6.372, 22.334], [10.259, 0.75, 16.791], [5.473, 9.937, 15.759], [8.59, 1.138, 18.985], [3.222, 1.114, 19.09], [9.595, 2.87, 20.755], [1.816, 4.422, 17.377], [1.705, 1.048, 17.392], [8.186, 4.622, 21.238], [4.609, 9.962, 18.625], [9.598, 9.87, 20.754], [1.499, 4.622, 22.76], [0.73, 9.174, 13.201], [9.495, 9.802, 18.432], [1.499, 1.121, 22.766], [6.755, 8.123, 22.764], [7.072, 9.871, 20.946], [5.598, 2.872, 22.336], [3.424, 7.934, 14.561], [2.284, 0.979, 15.398], [7.074, 6.373, 20.952], [5.606, 9.87, 22.337], [1.822, 9.872, 20.95], [4.349, 9.868, 20.755], [10.448, 5.052, 17.793], [9.599, 6.373, 20.752], [3.07, 4.557, 19.158], [2.941, 8.123, 21.238], [2.935, 1.122, 21.239], [8.179, 9.566, 16.893], [5.413, 4.692, 18.197], [1.825, 6.374, 20.944], [8.318, 6.284, 16.751], [10.849, 2.87, 22.338], [8.736, 3.123, 16.686], [8.191, 8.122, 21.24], [1.506, 8.12, 22.761], [3.176, 8.163, 19.174], [1.059, 4.077, 15.616], [3.698, 2.751, 14.522], [10.485, 7.771, 18.094], [6.827, 8.012, 16.145], [10.473, 6.471, 14.774], [7.332, 1.162, 16.273], [10.537, 0.468, 14.328], [1.392, 8.904, 15.773], [5.424, 7.992, 18.016], [3.955, 0.614, 10.704]]}, "notes_on_the_results": {"known_limit": "Where our DFT code holds a lanthanide's 4f shell in the core, it uses pslibrary's PAW files with an added f projector. That projector was set by agreement with VASP, so a repeat in VASP isn't wholly independent. "}, "run_times": ["melt and quench of 2 cells with the learned potential PET-MAD, 64 runs (154 atoms): 2,975 to 7,373 s each on 4 vCPUs (AMD EPYC, Intel Xeon).", "r²SCAN relaxation in our DFT code, 128 runs (154 atoms): 126 to 710 s each on 16 vCPUs (AMD EPYC, Intel Xeon).", "HSE06 single point in our DFT code, 4 runs (154 atoms): 412 to 942 s each on 16 vCPUs (AMD EPYC, Intel Xeon)."]}